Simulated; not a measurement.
{"formula": "Ta2CrCo3", "space_group": "R-3m", "property": "Bader charges", "method": {"name": "r²SCAN, with Bader's analysis of the density", "program": "our DFT code", "known_error": "In our tests on over 100 crystals, our DFT code's and VASP's mean charges of an element differed by 0.01 e in the median, and by about 0.3 e at most, in perchlorates, where our DFT code's match a calculation with all the electrons."}, "notes": ["A Bader charge is not an oxidation state: in a salt it's usually smaller, and in an alloy it also counts how the atoms share the space.", "Our own script averages the atoms' charges, and gives any maximum of the density on a bond between two like atoms of a non-metal or metalloid to those atoms.", "Electrons between the atoms, as in an electride, count as an atom's unless the density has a maximum there.", "The values leave out spin–orbit coupling.", "The remaining notes are on the crystal's structure and ground state.", "r²SCAN puts the magnetic metals Cr, Fe and Co too low in energy beside many of their compounds, so one that has been made can seem unstable, most of all where that element is among its competing phases.", "r²SCAN can give a metal moments that are too large, or that the real one lacks, and can choose the wrong order."], "structure": {"cell": {"a": 4.814, "c": 11.769}, "sites": [["Ta", "6c", 0, 0, 0.3738], ["Cr", "3a", 0, 0, 0], ["Co", "9d", 0.5, 0, 0.5]], "relaxed_in": "r²SCAN", "starting_structure": "a calculated one from the Alexandria database"}, "values": {"mean_charges_e": {"Ta": 0.86, "Cr": 0.2, "Co": -0.64}, "mean_basin_volumes_Å3": {"Ta": 14.9, "Cr": 11.1, "Co": 12.6}}, "ground_state": {"method": "r²SCAN", "program": "our DFT code", "energy_above_hull_meV_per_atom": 80, "magnetic_order": "ferromagnetic"}, "run_times": {"this_property": ["Our DFT code, r²SCAN single point with Bader charges (6 atoms, 10×10×10 k-mesh, spin-polarised): 88 s on 4 vCPUs (AMD EPYC)."]}}